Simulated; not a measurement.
{"formula": "K2SrNp2O7", "space_group": "I4/mmm", "property": "relaxed structure and formation energy", "method": {"name": "r²SCAN", "program": "dft", "known_error": "On compounds of Pa to Cm in our tests, with or without rVV10, it missed over 50 measured formation enthalpies by 0.07 to 0.08 eV per atom and 147 volumes by 2.2% on average."}, "notes": ["A learned potential took the relaxation's first steps, and DFT finished it. No distortion of lower symmetry was looked for, except any that an order of spins or orbitals brings, so the crystal may be unstable against one.", "The values with spin–orbit coupling rest on a further run, with no atom moved and the spins started along c. All the others leave it out. With Pa to Cm we haven't tested the coupling's effect on the formation energy against measurement, and it can differ much between functionals and between programs.", "The hull is built from a list of measured and predicted phases of these elements, in the same method. Most of those were relaxed by a learned potential and then loosely by DFT, which in a few left the potential's cell as it was.", "In our tests the cohesive energies of Th to Cm missed by up to 1 eV per atom.", "A label such as O1 counts that element's sites, in the structure's order.", "The formation energy is relative to bcc K, fcc Sr (ferromagnetic in r²SCAN, unlike the real metal; the moments lower that metal by about 8 meV per Sr atom), α-Np and O₂ molecules.", "Our list of phases has no other structure of this formula, so none was compared.", "A partly filled 5f shell has several states in r²SCAN, and a calculation can end in one that is up to 0.1 eV per atom above the lowest, with another gap and another ranking of the magnetic orders.", "The moments on neptunium are the spins alone, without the orbital moment, which opposes the spin and is usually as large or larger. The real moments on neptunium, and their order, may be quite different, or they may vanish.", "Neptunium has no stable isotope, so this crystal is radioactive.", "With spin–orbit coupling a gap in r²SCAN is usually too narrow, so it needn't be nearer the real one than the gap without.", "r²SCAN can choose the wrong magnetic order, or give one to a crystal that really has none."], "structure": {"cell": {"a": 4.323, "c": 21.756}, "sites": [["K", "4e", 0, 0, 0.1911], ["Sr", "2a", 0, 0, 0], ["Np", "4e", 0, 0, 0.4026], ["O", "2b", 0, 0, 0.5], ["O", "4e", 0, 0, 0.3126], ["O", "8g", 0, 0.5, 0.0853]], "relaxed_in": "r²SCAN", "before_relaxation": {"source": "a calculated one from the Alexandria database", "space_group": "I4/mmm", "cell": {"a": 4.333, "c": 22.142}, "sites": [["K", "4e", 0, 0, 0.1926], ["Sr", "2a", 0, 0, 0], ["Np", "4e", 0, 0, 0.4034], ["O", "2b", 0, 0, 0.5], ["O", "4e", 0, 0, 0.3138], ["O", "8g", 0, 0.5, 0.0857]]}}, "values": {"formation_energy_eV_per_atom": -2.96, "energy_above_hull_meV_per_atom": 60, "cohesive_energy_eV_per_atom": 5.63, "band_gap_eV": 0.13, "gap_is_direct": false, "least_direct_gap_eV": 0.8, "density_g_per_cm3": 6.14, "volume_Å3_per_atom": 16.94, "magnetic_order": "antiferromagnetic", "kind_of_order_is_decided_in_this_method": true, "net_moment_μB_per_formula_unit": 0.0, "formation_energy_with_spin_orbit_eV_per_atom": -2.979, "band_gap_with_spin_orbit_eV": 0.0, "dimensions_of_bonding": 3, "is_polar": false, "nearest_neighbours_Å": {"Np–O": 1.96, "K–O": 2.65, "Sr–O": 2.85}, "neighbours": {"K": "9 O (1 at 2.65, 4 at 3.06 and 4 at 3.16 Å)", "Sr": "12 O (8 at 2.85 and 4 at 3.06 Å) [SrO₁₂ cuboctahedron]", "Np": "6 O (1 at 1.96, 1 at 2.12 and 4 at 2.18 Å) [NpO₆ octahedron, uneven bonds, angles 83 to 97°]", "O1": "2 Np at 2.12 Å (180° apart) and 4 Sr at 3.06 Å", "O2": "1 Np at 1.96 Å and 5 K (1 at 2.65 and 4 at 3.06 Å)", "O3": "2 Np at 2.18 Å (166° apart), 2 Sr at 2.85 Å and 2 K at 3.16 Å"}, "shortest_distances_of_other_pairs_Å": {"K–Np": 3.67, "Sr–Np": 3.72, "K–K": 3.99}, "lowest_mixture_of_other_formulas": [{"formula": "K2NpO4", "space_group": "I4/mmm", "share_of_atoms": 0.365, "formation_energy_eV_per_atom": -2.722, "structure_is_from": "the Materials Project"}, {"formula": "K3Sr2NpO6", "space_group": "C2/m", "share_of_atoms": 0.25, "formation_energy_eV_per_atom": -2.673, "structure_is_from": "Alexandria"}, {"formula": "Sr2Np2O7", "space_group": "P2_1/m", "share_of_atoms": 0.229, "formation_energy_eV_per_atom": -3.414, "structure_is_by_analogy": true}, {"formula": "NpO2", "space_group": "Fm-3m", "share_of_atoms": 0.156, "formation_energy_eV_per_atom": -3.689, "structure_is_from": "the Materials Project"}], "energy_above_that_mixture_meV_per_atom": 60}, "notes_on_the_results": {"notes": ["Through its 12 O, Sr shares faces with 4 Sr and 8 Np, and corners with 4 Sr. Through its 6 O, Np shares faces with 4 Sr, and corners with 5 Np (Np–O–Np 166 to 180°). That count leaves out K.", "The band gap is indirect, from Γ to the zone-boundary point k = (0.5, 0.5, 0). The least direct gap lies at the zone-boundary point k = (0.5, 0.5, 0). r²SCAN puts the filled 5f levels of neptunium too high and the empty ones too low, so the real gap may be much wider than r²SCAN's, as it was by 1.5 to 2 eV in our tests of three dioxides. Here k is in the reciprocal axes of the conventional cell.", "With spin–orbit coupling it has no gap, as the valence and conduction bands overlap by at least 0.50 eV."]}, "run_times": {"relaxation_and_ground_state": ["The learned potential PET-OMat, first guess at the structure, which DFT may not use (12 atoms): 8 s on 4 vCPUs (AMD EPYC).", "r²SCAN single point, 8 runs: from 30 s (12 atoms, 128 k-points, spin-polarised, light settings) to 2.5 min (12 atoms, 243 k-points, spin-polarised) on 4 vCPUs (Intel Xeon), summing to 9.2 min.", "r²SCAN single point, 13 runs (spin-polarised): from 18 s (12 atoms, 128 k-points, light settings) to 98 s (24 atoms, 64 k-points, light settings) on 16 vCPUs, summing to 8.1 min.", "r²SCAN relaxation (12 atoms, 243 k-points, spin-polarised, 6 steps): 85 s on 16 vCPUs (Intel Xeon).", "r²SCAN single point with band energies, 2 runs (12 atoms, 243 k-points, spin-polarised): 19 s (bands at 15 k-points) and 37 s (bands at 92 k-points) on 16 vCPUs (AMD EPYC).", "r²SCAN single point with band energies, 2 runs (12 atoms, spin-polarised): 83 s (64 k-points, bands at 9 k-points) and 2.7 min (243 k-points, bands at 10 k-points) on 4 vCPUs (Intel Xeon).", "r²SCAN+SOC single point with band energies (12 atoms, 64 k-points, bands at 9 k-points): 83 s on 16 vCPUs (Intel Xeon).", "Together these used 4.0 vCPU-hours."]}}